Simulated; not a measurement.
{"formula": "Cs3PuO4(OH)2·H2O", "space_group": "P2_1/c", "property": "orbital make-up of the electronic states", "method": {"name": "r²SCAN+U (U = 1 eV on Pu), with Löwdin's projections of the states", "program": "dft", "known_error": "We haven't tested it with a U on an f shell, and without a U another choice of orbitals often changes a share by 10 to 60% of itself, and typically moves a centre by 0.1 eV, or by 0.3 for an early metal's d and 0.7 for a metal's p."}, "notes": ["The DFT code projects the states on free atoms' orbitals, made orthogonal by Löwdin's method, and our own script averages over energy, so counts and shares are approximate.", "A shell's centre is the mean energy of the middle 80% of its filled states, over all its element's atoms, and its marks are the means around their 10% and 90% points. Its count includes its share of the bonds, so a formally empty shell has one too.", "What a shell has below the lowest energy that is counted, as in the 2s bands of N, O and F, is left out, so its count can be short.", "Energies are from the valence-band top, and states are counted down to −12 eV, or −17 for Cs 5p. A shell may have gaps between its marks, so its centre is a mean and needn't be a level. Weight in a distant band can pull a mark far out, and the centre too.", "The U lowers the filled states of the shell that it acts on and raises the empty ones, so these figures depend on its size.", "In reality the 5f states of Pu are much changed by spin–orbit coupling and by correlation, which are left out, so their figures are only a rough guide.", "The shares of the highest filled and the lowest empty state are means over any states that are degenerate with them. Those within 0.3 eV can differ, since a flatter band nearby can outweigh that state.", "The rest of the states lies in shells that aren't named, such as most elements' outer s, or in no orbital, as between the atoms. Most metals' empty p shells aren't projected on, so their neighbours' counts and shares take in part of that weight.", "The empty d shell of Cs isn't projected on, so the other atoms' shares take in part of that weight.", "The d shell of Pu is wide enough to take in part of the neighbours' states, so its weight in the filled states can be too high.", "These states are calculated without spin–orbit coupling, which would split Cs 5p.", "The remaining notes are on the crystal's structure and ground state.", "With spin–orbit coupling a gap in r²SCAN+U is usually too narrow, so it needn't be nearer the real one than the gap without.", "r²SCAN+U can choose the wrong magnetic order, or give one to a crystal that really has none."], "caution": "The crystal's structure or ground state is in some doubt; see the notes after the results.", "structure": {"cell": {"a": 6.737, "b": 11.73, "c": 14.089, "beta": 117.41}, "sites": [["Cs", "4e", 0.0218, 0.2203, 0.2474], ["Cs", "4e", 0.2573, 0.6226, 0.0547], ["Cs", "4e", 0.4579, 0.5399, 0.6293], ["Pu", "4e", 0.381, 0.2046, 0.5933], ["O", "4e", 0.0404, 0.018, 0.8639], ["O", "4e", 0.0723, 0.1693, 0.0087], ["O", "4e", 0.2134, 0.1148, 0.6399], ["O", "4e", 0.2767, 0.1179, 0.4674], ["O", "4e", 0.3144, 0.5762, 0.8213], ["O", "4e", 0.453, 0.7043, 0.453], ["O", "4e", 0.488, 0.2116, 0.2205], ["H", "4e", 0.0406, 0.1195, 0.0548], ["H", "4e", 0.0546, 0.0782, 0.9175], ["H", "4e", 0.0907, 0.5408, 0.7043], ["H", "4e", 0.3059, 0.5192, 0.8688]], "relaxed_in": "r²SCAN+U (U = 1 eV on Pu)", "starting_structure": "a calculated one from the Materials Project"}, "values": {"filled_shells": {"Cs 5p": {"electrons_per_atom": 5.9, "centre_eV": -6.67, "lower_mark_eV": -7.1, "upper_mark_eV": -5.7}, "Pu 6d": {"electrons_per_atom": 1.7, "centre_eV": -3.16, "lower_mark_eV": -6.3, "upper_mark_eV": -2.2}, "Pu 5f": {"electrons_per_atom": 4.8, "centre_eV": -1.47, "lower_mark_eV": -2.8, "upper_mark_eV": -0.3}, "O 2p": {"electrons_per_atom": 4.7, "centre_eV": -2.09, "lower_mark_eV": -5.1, "upper_mark_eV": -0.4}, "H 1s": {"electrons_per_atom": 0.3, "centre_eV": -5.8, "lower_mark_eV": -7.4, "upper_mark_eV": -3.8}}, "shares_within_0.3_eV_of_the_valence_band_top_percent": {"O 2p": 69, "Pu 5f": 22, "the rest": 9}, "shares_within_0.3_eV_of_the_conduction_band_bottom_percent": {"Pu 5f": 76, "O 2p": 20, "the rest": 4}, "shares_of_the_highest_filled_state_percent": {"O 2p": 69, "Pu 5f": 21, "the rest": 9}, "shares_of_the_lowest_empty_state_percent": {"Pu 5f": 78, "O 2p": 18, "the rest": 4}, "other_spins_edge_below_the_valence_band_top_eV": 0.24, "other_spins_edge_above_the_conduction_band_bottom_eV": 0.09, "top_and_bottom_have_opposite_spins": true}, "ground_state": {"method": "r²SCAN+U", "program": "dft", "energy_above_hull_meV_per_atom": 0, "magnetic_order": "ferromagnetic", "kind_of_order_is_decided_in_this_method": false}, "notes_on_the_results": {"notes": ["The highest energy at which Cs 5p holds most of the states is −6.25 eV, and the next band begins 1.05 eV above that.", "The remaining notes are on the crystal's structure and ground state.", "The ground state's moments on plutonium are the spins alone, without the orbital moments that spin–orbit coupling brings. The real moments on plutonium, and their order, may be quite different, or they may vanish.", "The magnetic order is undecided, since the lowest states are too close to rank with confidence.", "The electrons with a U may settle in several states, and this is the lowest that a search found in this cell.", "The ground state's band edges weren't searched for again with spin–orbit coupling, so its gap with that may be too wide."]}, "run_times": {"this_property": ["r²SCAN+U single point with density of states (60 atoms, 36 k-points, 225-point k-mesh for the density of states, spin-polarised): 7.6 min on 16 vCPUs (AMD EPYC)."]}}